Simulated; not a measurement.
{"material": "amorphous Zr₅₄La₃₁Hf₁₅ oxide", "nominal_atomic_percent": {"Hf": 5.27, "La": 10.9, "O": 64.85, "Zr": 18.98}, "how_its_cells_were_made": "The learned potential PET-MAD-S 1.6 cooled 6 melts of about 100 atoms (starting temperature 4100 to 4400 K) at 90 to 98 K/ps, with its pressure corrected to DFT's, to 45% of their starting temperature, and then to 300 K in a few ps. VASP, in r²SCAN+rVV10 without spin, then relaxed each glass's atoms and volume at 0 K. Springs kept the hot anions from pairing. So fast a quench leaves more disorder than a real glass has, and the composition may really crystallise or unmix.", "cell": "Number 2 of 6. One cell's values scatter about the glass's.", "atoms_in_the_cell": {"Hf": 5, "La": 12, "O": 66, "Zr": 19}, "structure": {"method": "A learned potential's quench, last relaxed in r²SCAN+rVV10 by our DFT code.", "cubic_cell_side_angstrom": 11.279, "positions_angstrom": {"Hf": [[9.89, 2.96, 5.25], [4.43, 2.5, 3.29], [10.4, 2.88, 8.96], [3.96, 10.63, 4.64], [1.93, 8.56, 3.22]], "La": [[5.01, 10.43, 8.23], [10.24, 6.86, 4.14], [1.47, 1.16, 6.32], [8.64, 9.11, 9.54], [9.25, 0.74, 0.42], [1.39, 0.98, 2.45], [0.87, 5.83, 7.72], [6.57, 8.42, 4.45], [4.05, 7.49, 0.7], [0.14, 7.52, 0.31], [6.01, 4.16, 0.63], [8.58, 0.15, 6.85]], "O": [[1.36, 6.27, 3.35], [3.55, 1.33, 9.25], [5.73, 1.4, 4.61], [2.77, 3.92, 3.42], [9.54, 4.62, 8.11], [3.58, 3.54, 10.81], [1.04, 3.57, 8.74], [0.59, 3.7, 1.79], [1.83, 7.99, 7.64], [7.91, 11.23, 2.55], [8.69, 8.47, 2.95], [8.16, 6.46, 5.14], [4.81, 10.61, 11.18], [8.79, 7.46, 11.13], [10.43, 2.08, 7.0], [10.46, 7.41, 6.59], [11.06, 10.66, 5.44], [3.14, 1.32, 4.3], [11.16, 4.69, 5.71], [10.09, 9.97, 7.96], [4.13, 5.28, 1.82], [5.12, 3.52, 8.09], [1.99, 8.53, 1.23], [11.23, 8.85, 3.52], [7.69, 10.51, 11.24], [2.9, 2.85, 6.82], [4.84, 7.68, 8.09], [10.02, 4.29, 3.58], [7.88, 6.94, 8.67], [9.1, 1.17, 4.53], [4.78, 3.91, 4.97], [6.27, 3.54, 2.99], [6.77, 6.17, 3.01], [3.25, 2.27, 1.61], [3.89, 0.38, 6.51], [2.6, 10.43, 3.1], [6.26, 8.41, 1.37], [5.97, 2.04, 10.65], [2.42, 9.15, 5.3], [11.09, 1.32, 10.09], [10.59, 0.09, 2.19], [7.92, 3.38, 5.1], [5.58, 1.25, 1.93], [6.79, 5.24, 6.91], [8.06, 5.19, 0.74], [4.9, 9.3, 5.96], [3.38, 5.39, 8.41], [2.54, 6.13, 5.66], [7.14, 10.08, 8.13], [2.13, 0.29, 0.16], [5.37, 6.11, 10.57], [5.39, 10.13, 3.35], [2.01, 5.99, 0.12], [8.31, 9.85, 5.19], [10.05, 6.25, 1.83], [5.13, 6.55, 5.22], [8.64, 1.78, 9.09], [8.57, 2.6, 1.79], [10.0, 3.92, 10.73], [7.15, 4.45, 9.6], [10.89, 9.78, 10.71], [10.7, 6.52, 9.58], [0.43, 2.33, 4.42], [1.4, 10.69, 8.0], [3.76, 7.62, 3.16], [6.33, 1.3, 7.41]], "Zr": [[8.88, 5.64, 10.08], [8.62, 6.1, 7.06], [4.01, 1.2, 11.21], [3.08, 3.41, 8.8], [9.67, 10.34, 3.73], [6.79, 2.56, 8.98], [6.22, 10.51, 1.42], [5.44, 5.78, 8.58], [4.8, 2.25, 6.35], [7.42, 1.77, 3.38], [7.88, 7.19, 1.63], [0.29, 9.25, 6.84], [3.64, 5.79, 4.01], [6.64, 4.96, 4.7], [2.48, 4.36, 1.05], [9.79, 4.22, 1.54], [0.86, 4.31, 3.91], [3.54, 7.73, 6.5], [0.93, 11.01, 9.96]]}}, "density": {"method": "The volume that VASP's r²SCAN+rVV10 gave after the learned potential's quench.", "known_error": "It was 4% from the measured density (root mean square) in 45 oxide glasses and dense films.", "g_per_cm3": 6.19}, "thermal_conductivity": {"method": "Calculated by the harmonic theory of Allen and Feldman, in r²SCAN+rVV10 without spin, by our plane-wave PAW DFT code. That relaxed the cell's atoms again at its volume, to 0.003 eV/Å, and found its force constants by perturbation theory, at 500 eV and Γ. They were interpolated to 4×4×4 wavevectors, with the long-ranged forces of the Born charges. A mode's diffusivity sums its couplings to the others by the heat flux, and we gave that sum's delta function a Gaussian's standard deviation of 1 meV, which is four spacings of the lower half of the modes. The modes have Bose–Einstein statistics, and the structure is frozen at every temperature. Anharmonicity, the long free paths of sound waves, any electrons' heat and a film's interfaces are left out.", "known_error": "It usually reads low, and it failed its check on films. For about 55 bulk oxide glasses at room temperature, it gave a median 0.8 of the measured value, and 0.65 to 1.1 for eight in ten. About a quarter of those were measured as diffusivities, which we multiplied by our own heat capacities. For 19 oxide and nitride films the median was 0.8 too, but that range was 0.5 to 1.6, and it predicted the changes between one laboratory's films no better than assuming none. In–Zn and In–Ga–Zn oxides read 0.45 to 0.75, and no oxide of Hf or Zr could be checked. Other temperatures are nearly unchecked, and the cold values can be much lower still, as Si₃N₄'s was at 100 K.", "at_300_k_w_per_m_k": 0.82, "along_x_y_and_z_at_300_k_w_per_m_k": [0.857, 0.771, 0.834], "by_temperature_w_per_m_k": {"100 K": 0.416, "150 K": 0.575, "200 K": 0.688, "250 K": 0.766, "300 K": 0.82, "400 K": 0.886, "500 K": 0.921, "600 K": 0.942}}, "dielectric_response": {"method": "Perturbation theory in r²SCAN+rVV10 by our DFT code, on a shifted 2×2×2 mesh, with the ions' part from the harmonic modes at Γ. One soft mode can dominate that part in a cell.", "known_error": "These weren't themselves checked against measurements. In 356 oxide cells both constants were a median 2% above those of a method in VASP, whose static constant erred by about 25% against measured oxides. That one was 1.6 to 1.8 times too high for five of nine films with much La or Zr, and only 0.4 to 0.6 of the four highest measured constants, those of Nb₂O₅, SrTa₂O₆, LaLuO₃ and a bismuth borate.", "electronic_dielectric_constant": 4.4, "static_dielectric_constant": 23.5, "mean_born_charges_e": {"Hf": 4.99, "La": 4.23, "O": -2.57, "Zr": 4.95}}, "run_times": ["r²SCAN+rVV10 relaxation, perturbation theory with a field and Allen–Feldman sums in our DFT code (102 atoms): 705 s on 16 vCPUs (AMD EPYC)."]}